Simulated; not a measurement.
{"formula": "Sr2ZnWO6", "space_group": "P2_1/c", "property": "orbital make-up of the electronic states", "method": {"name": "r²SCAN, with Löwdin's projections of the states", "program": "our DFT code", "known_error": "In our tests on 61 crystals, our DFT code and VASP agreed within 0.05 eV on a centre and 1 point on a share nine times in ten, but another choice of orbitals often changes a share by 10 to 60% of itself, and typically moves a centre by 0.1 eV, or by 0.3 for an early metal's d and 0.7 for a metal's p."}, "notes": ["Our DFT code projects the states on free atoms' orbitals, made orthogonal by Löwdin's method, and our own script averages over energy, so counts and shares are approximate.", "A shell's centre is the mean energy of the middle 80% of its filled states, over all its element's atoms, and its marks are the means around their 10% and 90% points. Its count includes its share of the bonds, so a formally empty shell has one too.", "What a shell has below the lowest energy that is counted, as in the 2s bands of N, O and F, is left out, so its count can be short.", "In our tests against measurement (in arXiv:1505.05245 and arXiv:2007.11150), r²SCAN put the d states of Zn and Cd 1.6 to 3.2 eV too high.", "Energies are from the valence-band top, and states are counted down to −12 eV, or −17 for Zn 3d. A shell may have gaps between its marks, so its centre is a mean and needn't be a level. Weight in a distant band can pull a mark far out, and the centre too.", "The shares of the highest filled and the lowest empty state are means over any states that are degenerate with them. Those within 0.3 eV can differ, since a flatter band nearby can outweigh that state.", "The rest of the states lies in shells that aren't named, such as most elements' outer s, or in no orbital, as between the atoms. Most metals' empty p shells aren't projected on, so their neighbours' counts and shares take in part of that weight.", "The empty d shell of Sr is projected on for the shares, and not for the counts.", "The d shell of Sr is wide enough to take in part of the neighbours' states, so its weight in the filled states can be too high.", "These states are calculated without spin–orbit coupling, which would split W 5d.", "The remaining notes are on the crystal's structure and ground state.", "In a wide-gap oxide of Ti, V, Nb, Ta, Mo or W, the gap in r²SCAN is typically 0 to 15% below the measured edge of absorption, by our tests.", "With spin–orbit coupling a gap in r²SCAN is usually too narrow, so it needn't be nearer the real one than the gap without."], "values": {"filled_shells": {"Zn 3d": {"electrons_per_atom": 9.9, "centre_eV": -4.06, "lower_mark_eV": -5.2, "upper_mark_eV": -1.7}, "W 5d": {"electrons_per_atom": 3.1, "centre_eV": -4.32, "lower_mark_eV": -5.5, "upper_mark_eV": -3.0}, "O 2p": {"electrons_per_atom": 5.1, "centre_eV": -2.25, "lower_mark_eV": -5.0, "upper_mark_eV": -0.5}}, "shares_within_0.3_eV_of_the_valence_band_top_percent": {"O 2p": 83, "Zn 3d": 13, "Sr 4d": 1, "the rest": 2}, "shares_within_0.3_eV_of_the_conduction_band_bottom_percent": {"W 5d": 63, "O 2p": 25, "Sr 4d": 7, "the rest": 5}, "shares_of_the_highest_filled_state_percent": {"O 2p": 81, "Zn 3d": 17, "the rest": 2}, "shares_of_the_lowest_empty_state_percent": {"W 5d": 66, "O 2p": 19, "Sr 4d": 10, "Zn 3d": 1, "the rest": 5}}, "structure": {"cell": {"a": 5.627, "b": 5.607, "c": 9.713, "beta": 125.35}, "sites": [["Sr", "4e", 0.2524, 0.0171, 0.7495], ["Zn", "2a", 0, 0, 0], ["W", "2d", 0.5, 0, 0.5], ["O", "4e", 0.2077, 0.0064, 0.2609], ["O", "4e", 0.2665, 0.7172, 0.0273], ["O", "4e", 0.3125, 0.2373, 0.0278]], "relaxed_in": "r²SCAN", "starting_structure": "a calculated one from the Materials Project"}, "ground_state": {"method": "r²SCAN", "program": "our DFT code", "energy_above_hull_meV_per_atom": 0, "magnetic_order": "none"}, "notes_on_the_results": {"notes": ["The remaining notes are on the crystal's structure and ground state.", "The crystal's relaxation began in space group P-1 with 40 atoms in the primitive cell, and ended within 0.03 Å of the higher symmetry of space group P2_1/c."]}, "run_times": {"this_property": ["Our DFT code, r²SCAN single point with density of states, 2 runs (20 atoms, 100 k-points, 700-point k-mesh for the density of states): 63 to 66 s each on 16 vCPUs (Intel Xeon).", "Of these, the runs added for the analysis of the shells (methods run: r²SCAN) used 17 vCPU-minutes.", "Of these, the runs added for the analysis of the band edges (methods run: r²SCAN) used 18 vCPU-minutes.", "A calculation may also rest on runs that weren't added for it."]}}